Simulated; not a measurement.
{"formula": "Mg2MnSe3", "space_group": "Imm2", "property": "infrared spectrum", "method": {"name": "r²SCAN+rVV10, from the harmonic vibrations at Γ and the Born charges, with those charges from Berry phases, and with the electronic permittivity in HSE06", "program": "dft", "known_error": "In our tests of r²SCAN on 200 measured infrared and Raman lines of 41 crystals, half of the frequencies were within 1.6% and nine in ten within 7%, soft ones worst, but no intensity was compared with a measurement; none of those tests was on a magnet."}, "notes": ["By symmetry, the optical modes are 2A2, seen in Raman spectra alone; and 5A1 + 3B1 + 5B2, seen in both Raman and infrared spectra.", "Only a few kinds of bond are examined in naming a mode's motion, so it may also stretch others.", "The magnetic order has less symmetry than the atoms, and the modes are averaged over its domains, so any splitting that it causes is left out.", "The lines are at their harmonic, transverse frequencies. Stability away from Γ wasn't calculated. Intensities are areas, averaged over directions and for a mole of the formula as it's written. A relative one has the largest as 100, and is null where symmetry forbids the line. Brackets give the direction of the field that is absorbed. Only the main shares of the kinetic energy are given.", "The remaining notes are on the crystal's structure and ground state.", "Without a U, the gap in r²SCAN+rVV10 of a compound with moments on an open d shell can be several times too narrow.", "r²SCAN+rVV10 can choose the wrong magnetic order, or give one to a crystal that really has none."], "caution": "Some of these results are doubtful; see the notes after them.", "values": {"infrared_active_lines": 13, "strongest_line_cm-1": 283, "its_intensity_km_per_mol": 386, "total_intensity_km_per_mol": 1469, "highest_polar_longitudinal_frequency_cm-1": 335, "lines": [{"frequency_cm-1": 65, "symmetry": "B1 (∥ a)", "relative_intensity": 0, "raman_active": true, "kinetic_energy": "Se 63%, Mn 28%"}, {"frequency_cm-1": 72, "symmetry": "A2", "relative_intensity": null, "raman_active": true, "kinetic_energy": "Se 76%, Mg 24%"}, {"frequency_cm-1": 103, "symmetry": "B2 (∥ b)", "relative_intensity": 0, "raman_active": true, "kinetic_energy": "Se 65%, Mn 22%"}, {"frequency_cm-1": 106, "symmetry": "A1 (∥ c)", "relative_intensity": 0, "raman_active": true, "kinetic_energy": "Se 68%, Mg 16%, Mn 16%"}, {"frequency_cm-1": 159, "symmetry": "B2 (∥ b)", "relative_intensity": 0, "raman_active": true, "kinetic_energy": "Se 97%"}, {"frequency_cm-1": 161, "symmetry": "A1 (∥ c)", "relative_intensity": 0, "raman_active": true, "kinetic_energy": "Se 95%"}, {"frequency_cm-1": 215, "symmetry": "B2 (∥ b)", "relative_intensity": 26, "raman_active": true, "kinetic_energy": "Mn 61%, Se 39%", "motion": "stretches Mn–Se"}, {"frequency_cm-1": 216, "symmetry": "B1 (∥ a)", "relative_intensity": 29, "raman_active": true, "kinetic_energy": "Mn 56%, Se 44%", "motion": "stretches Mn–Se"}, {"frequency_cm-1": 217, "symmetry": "A1 (∥ c)", "relative_intensity": 29, "raman_active": true, "kinetic_energy": "Mn 64%, Se 36%", "motion": "stretches Mn–Se"}, {"frequency_cm-1": 274, "symmetry": "A2", "relative_intensity": null, "raman_active": true, "kinetic_energy": "Mg 76%, Se 24%", "motion": "stretches Mg–Se"}, {"frequency_cm-1": 275, "symmetry": "B2 (∥ b)", "relative_intensity": 98, "raman_active": true, "kinetic_energy": "Mg 78%, Se 22%", "motion": "stretches Mg–Se"}, {"frequency_cm-1": 276, "symmetry": "A1 (∥ c)", "relative_intensity": 0, "raman_active": true, "kinetic_energy": "Mg 84%, Se 16%", "motion": "stretches Mg–Se"}, {"frequency_cm-1": 277, "symmetry": "B1 (∥ a)", "relative_intensity": 96, "raman_active": true, "kinetic_energy": "Mg 76%, Se 24%", "motion": "stretches Mg–Se"}, {"frequency_cm-1": 283, "symmetry": "A1 (∥ c)", "relative_intensity": 100, "raman_active": true, "kinetic_energy": "Mg 83%, Se 16%", "motion": "stretches Mg–Se"}, {"frequency_cm-1": 294, "symmetry": "B2 (∥ b)", "relative_intensity": 3, "raman_active": true, "kinetic_energy": "Mg 92%", "motion": "stretches Mg–Se"}]}, "structure": {"cell": {"a": 4.164, "b": 12.519, "c": 5.9}, "sites": [["Mg", "4d", 0, 0.3338, 0], ["Mn", "2a", 0, 0, -0.0005], ["Se", "2b", 0, 0.5, 0.2555], ["Se", "4d", 0, 0.1653, 0.2475]], "relaxed_in": "r²SCAN+rVV10", "starting_structure": "a calculated one from the Alexandria database"}, "ground_state": {"method": "r²SCAN+rVV10", "program": "dft", "energy_above_hull_meV_per_atom": 32, "magnetic_order": "antiferromagnetic"}, "notes_on_the_results": {"notes": ["Those differ slightly, which adds to the error of any difference between the runs, and can by itself fail a check.", "The field's k-mesh was a little too coarse. So HSE06's response is corrected by half of the change that PBEsol+U shows from that mesh to a converged one, since HSE06's electronic permittivity changed by about that share in our tests. Uncorrected, the mean electronic permittivity is 4.50. In our tests HSE06's electronic permittivity was 5% below the measured one in MnO, and 7 to 25% below PBEsol+U's in four oxides.", "The second strongest line, at 275 cm⁻¹, is 98% as strong as the strongest, so a small error could make them change places.", "The Born charges, as means over directions and each element's atoms, are 1.93 for Mg, 1.81 for Mn and −1.89 for Se."]}, "run_times": {"this_property": ["r²SCAN+rVV10 finite-difference Γ-point phonons with their ground state (12 atoms, 50 k-points, spin-polarised): 5.1 min on 16 vCPUs (Intel Xeon).", "r²SCAN+rVV10 single point with Berry-phase polarisation, 19 runs (12 atoms, 100 k-points, spin-polarised): 18 to 47 s each on 16 vCPUs, summing to 10 min.", "HSE06 single point (12 atoms, 15 k-points, spin-polarised): 22 s on 16 vCPUs (Intel Xeon).", "HSE06 DFPT permittivity and Born charges with their ground state (12 atoms, 15 k-points, spin-polarised): 44 min on 32 vCPUs (AMD EPYC).", "PBEsol+U single point (12 atoms, 36 k-points, spin-polarised): 17 s on 4 vCPUs (AMD EPYC).", "PBEsol+U single point (12 atoms, 147 k-points, spin-polarised): 15 s on 16 vCPUs (Intel Xeon).", "PBEsol+U single point with band energies, 2 runs (12 atoms, 147 k-points, spin-polarised): 23 s (bands at 20 k-points) and 30 s (bands at 87 k-points) on 16 vCPUs (Intel Xeon).", "PBEsol+U DFPT permittivity and Born charges with their ground state (12 atoms, 15 k-points, spin-polarised): 71 s on 16 vCPUs (Intel Xeon).", "PBEsol+U DFPT permittivity and Born charges with their ground state (12 atoms, 50 k-points, further k-points of its own for the field's response, spin-polarised): 59 s on 16 vCPUs (Intel Xeon).", "Together these used 28 vCPU-hours."]}}